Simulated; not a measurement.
{"material": "amorphous Si₅₀Ta₅₀ oxide", "nominal_atomic_percent": {"O": 69.23, "Si": 15.38, "Ta": 15.38}, "how_its_cells_were_made": "The learned potential PET-MAD-S 1.6 cooled 6 melts of about 104 atoms (starting temperature 4300 to 4500 K) at 94 to 99 K/ps, with its pressure corrected to DFT's, to 45% of their starting temperature, and then to 300 K in a few ps. VASP, in r²SCAN+rVV10 without spin, then relaxed each glass's atoms and volume at 0 K. Springs kept the hot anions from pairing. So fast a quench leaves more disorder than a real glass has, and the composition may really crystallise or unmix.", "cells": 6, "density": {"method": "The volume that VASP's r²SCAN+rVV10 gave after the learned potential's quench.", "known_error": "It was 4% from the measured density (root mean square) in 45 oxide glasses and dense films.", "g_per_cm3": 4.96}, "thermal_conductivity": {"method": "Calculated by the harmonic theory of Allen and Feldman, in r²SCAN+rVV10 without spin, by our plane-wave PAW DFT code. That relaxed each cell's atoms again at its volume, to 0.003 eV/Å, and found its force constants by perturbation theory, at 500 eV and Γ. They were interpolated to 4×4×4 wavevectors, with the long-ranged forces of the Born charges. A mode's diffusivity sums its couplings to the others by the heat flux, and we gave that sum's delta function a Gaussian's standard deviation of 1.2 to 1.3 meV, which is four spacings of the lower half of the modes. The modes have Bose–Einstein statistics, and the structure is frozen at every temperature. Anharmonicity, the long free paths of sound waves, any electrons' heat and a film's interfaces are left out.", "known_error": "It usually reads low, and it failed its check on films. For about 55 bulk oxide glasses at room temperature, it gave a median 0.8 of the measured value, and 0.65 to 1.1 for eight in ten. About a quarter of those were measured as diffusivities, which we multiplied by our own heat capacities. For 19 oxide and nitride films the median was 0.8 too, but that range was 0.5 to 1.6, and it predicted the changes between one laboratory's films no better than assuming none. In–Zn and In–Ga–Zn oxides read 0.45 to 0.75, and no oxide of Hf or Zr could be checked. Other temperatures are nearly unchecked, and the cold values can be much lower still, as Si₃N₄'s was at 100 K.", "numerical_tests": "In tests on three to fourteen oxide cells each, other k-points, a higher cutoff or HSE06 moved the value at 300 K by under 2%. Twice the atoms moved Al₂O₃'s by 2%, and SiO₂'s by −1 ± 8%. VASP's force constants, with our own sum, agreed within 3% in two cells.", "cautions": ["Some of these results are doubtful; see the notes after them."], "at_300_k_w_per_m_k": 0.612, "its_standard_error_over_the_cells": 0.02, "by_cell_at_300_k_w_per_m_k": {"1": 0.659, "2": 0.549, "3": 0.63, "4": 0.592, "5": 0.623, "6": 0.621}, "thermal_diffusivity_at_300_k_mm2_per_s": 0.321, "by_temperature_w_per_m_k": {"100 K": 0.335, "150 K": 0.442, "200 K": 0.516, "250 K": 0.57, "300 K": 0.612, "400 K": 0.672, "500 K": 0.71, "600 K": 0.735}, "notes_on_the_results": {"cautions": ["In cell 4, some interpolated modes away from Γ are imaginary, and are left out."]}}, "minimum_thermal_conductivity": {"method": "Cahill and Pohl's formula, for comparison, with the speeds of sound from Voigt's averages of VASP's r²SCAN+rVV10 elastic constants. For those a learned potential proposed how the ions follow a strain.", "known_error": "For about 75 oxides and nitrides, the value at 300 K was a median 1.0 times the measured one, and 0.7 to 1.6 for eight in ten. Such cells' Young's moduli average about a fifth under the measured ones, so the speeds are probably a tenth low.", "longitudinal_and_transverse_speeds_km_per_s": [4.28, 2.49], "at_300_k_w_per_m_k": 0.8, "at_high_temperature_w_per_m_k": 0.87}, "thermodynamics": {"method": "Our harmonic sums over the same r²SCAN+rVV10 modes of our DFT code, at constant volume.", "known_error": "They weren't checked against measurements. They leave out anharmonicity, expansion, the glass transition and the configurational entropy.", "heat_capacity_j_per_g_k": {"100 K": 0.155, "150 K": 0.232, "200 K": 0.294, "250 K": 0.344, "300 K": 0.384, "400 K": 0.442, "500 K": 0.479, "600 K": 0.504}, "vibrational_entropy_at_300_k_j_per_k_and_mole_of_atoms": 17.4, "zero_point_energy_mev_per_atom": 87.3}, "vibrations": {"method": "Our sums over the same harmonic r²SCAN+rVV10 modes and Allen–Feldman diffusivities of our DFT code, with the cells pooled. A participation ratio is 1 where all atoms share a mode's energy equally.", "known_error": "They weren't checked against measurements. In four cells of various glasses, VASP's wavenumbers agreed within about 5 cm⁻¹ (root mean square). So small a cell describes the lowest band poorly, and overstates a localised mode's participation ratio.", "columns": ["per cent of the modes", "their mean diffusivity in mm²/s", "per cent of the conductivity at 300 K", "their mean participation ratio at Γ", "per cent of the infrared intensity at Γ, by the Born charges of every cell"], "by_wavenumber_per_cm": {"0 to 100": [9.1, 0.604, 25.3, 0.24, 0.3], "100 to 200": [14.3, 0.413, 26.5, 0.38, 1.8], "200 to 300": [14.1, 0.317, 18.5, 0.39, 5.4], "300 to 400": [13.7, 0.264, 13.5, 0.37, 9.5], "400 to 500": [10.0, 0.179, 5.8, 0.29, 7.4], "500 to 600": [7.8, 0.118, 2.5, 0.18, 7.3], "600 to 700": [6.9, 0.145, 2.2, 0.17, 10.9], "700 to 800": [5.2, 0.184, 1.7, 0.16, 11.4], "800 to 900": [4.6, 0.206, 1.3, 0.15, 12.9], "900 to 1000": [5.1, 0.225, 1.2, 0.15, 18.6], "1000 to 1100": [5.8, 0.241, 1.1, 0.17, 9.8], "1100 to 1200": [3.2, 0.19, 0.4, 0.09, 4.2], "1200 to 1300": [0.3, 0.05, 0.0, 0.05, 0.5]}}, "dielectric_response": {"method": "Perturbation theory in r²SCAN+rVV10 by our DFT code, on a shifted 2×2×2 mesh, with the ions' part from the harmonic modes at Γ. One soft mode can dominate that part in a cell, so these are medians over every cell.", "known_error": "These weren't themselves checked against measurements. In 356 oxide cells both constants were a median 2% above those of a method in VASP, whose static constant erred by about 25% against measured oxides. That one was 1.6 to 1.8 times too high for five of nine films with much La or Zr, and only 0.4 to 0.6 of the four highest measured constants, those of Nb₂O₅, SrTa₂O₆, LaLuO₃ and a bismuth borate.", "electronic_dielectric_constant": 3.16, "static_dielectric_constant": 9.38, "mean_born_charges_e": {"O": -2.06, "Si": 3.74, "Ta": 5.52}}, "run_times": ["r²SCAN+rVV10 relaxation, perturbation theory with a field and Allen–Feldman sums in our DFT code, 6 runs (104 atoms): 553 to 632 s each on 16 vCPUs (AMD EPYC, Intel Xeon)."]}